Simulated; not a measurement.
{"formula": "PdCu3", "space_group": "Pm-3m", "property": "relaxed structure and ground state", "method": {"name": "B3LYP", "program": "dft", "in_general": "The crystal is relaxed with density functional theory in a plane-wave PAW code, using B3LYP, a hybrid functional that was fitted to molecules, with a fifth of exact exchange, with spin. DFT starts from a learned potential's guess (PET-MAD or PET-OMat) where that lies near the starting structure, and from the starting structure too where the guess goes far. A few collinear magnetic orders are tried wherever a moment survives, and the relaxation keeps the starting symmetry unless such an order lowers it. All this is at 0 K, for perfectly ordered crystals, without zero-point energy, spin–orbit coupling, a Hubbard U or long-range dispersion forces. Here r²SCAN relaxes each crystal first and searches its magnetic orders. B3LYP then relaxes it again on a coarser k-mesh, and its energy is corrected to the usual mesh by the change that r²SCAN shows between the two. In HSE06, where we tested it, that leaves an error of about 2 meV per atom in an insulator, and up to 20 in a metal. Where both functionals give a crystal no moments and a gap of over 0.15 eV, and r²SCAN shows that the coarser mesh displaces its structure, that is corrected in the same way."}, "notes": ["B3LYP began from r²SCAN's result, and ran on a coarser k-mesh. Its energy is corrected to the usual mesh by the change that r²SCAN shows between the two, which in a metal leaves it uncertain by 5 to 20 meV per atom."], "values": {"volume_Å3_per_atom": 13.47, "density_g_per_cm3": 9.16, "formation_energy_eV_per_atom": -0.158, "band_gap_eV": 0.0, "magnetic_order": "none"}, "structure": {"cell": {"a": 3.777}, "sites": [["Pd", "1a", 0, 0, 0], ["Cu", "3c", 0, 0.5, 0.5]], "relaxed_in": "B3LYP", "starting_structure": "a measured one from the Crystallography Open Database", "before_relaxation": {"space_group": "Pm-3m", "cell": {"a": 3.69}, "sites": [["Pd", "1a", 0, 0, 0], ["Cu", "3c", 0, 0.5, 0.5]]}}, "measured": ["Measured at an unlisted temperature: a = 3.690 Å (Wyckoff, The Structure of Crystals, second edition, 1931; COD 5910109). Cells that old were often given in kX units, and so may be 0.2% too short. The relaxed volume is 7.2% larger."], "notes_on_the_results": {"notes": ["Relaxed PdCu₃: space group Pm-3m, 4 atoms in the primitive cell, 13.47 Å³ per atom, 9.16 g/cm³", "Neighbours: Pd has 12 Cu at 2.67 Å [cuboctahedron]. Cu has 4 Pd at 2.67 Å and 8 Cu at 2.67 Å [cuboctahedron]. The shortest Pd–Pd distance is 3.78 Å.", "Formation energy: −0.158 eV per atom, from fcc Pd (space group Fm-3m, ferromagnetic in the lowest state that our search found in B3LYP, unlike the real metal) and fcc Cu (space group Fm-3m).", "Magnetism: no moments. No lower state with moments came from a search in r²SCAN, or from a start with high spins in B3LYP.", "r²SCAN had relaxed the crystal to 12.39 Å³ per atom.", "Band gap (B3LYP): none, so it is a metal."]}, "run_times": {"this_calculation": ["r²SCAN single point, 6 runs (4 atoms): from 3 s (686 k-points, light settings) to 4 s (4,000 k-points) on 4 vCPUs (AMD EPYC), summing to 22 s.", "r²SCAN relaxation, 2 runs (4 atoms): 6 s (686 k-points, 5 steps) and 9 s (4,394 k-points, 4 steps) on 4 vCPUs (AMD EPYC).", "B3LYP single point, 3 runs (4 atoms, 500 k-points): from 33 s to 69 s (spin-polarised) on 16 vCPUs, summing to 2.4 min.", "B3LYP relaxation (4 atoms, 500 k-points, 7 steps): 1.8 min on 16 vCPUs (AMD EPYC).", "Together these used 70 vCPU-minutes."]}}